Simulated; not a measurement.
{"series": "Ti adatoms on Cu(110), under strain", "what_changes": "the biaxial strain", "about": "These values are gathered from the members' own records, and the series may have further members that aren't given here. A pair of members is compared in the methods that have both. The methods disagree on it if two put it in opposite orders, each by more than any stated margin, and it's otherwise too close to tell if one is within that margin. Signs are counted likewise. A percentage is null where the mean size is within the margin. Agreement between methods doesn't show that they're right.", "quantities": [{"quantity": "barrier for hopping, in the easiest direction, in eV", "methods_and_checks": [{"for": ["3% of biaxial compression", "1.5% of biaxial compression", "1.5% of biaxial tension", "3% of biaxial tension"], "about": "Plane-wave PAW in the DFT code. Sites and paths were searched on a learned potential that was corrected to each member's first method, and were converged in every semilocal one, while any hybrid's values are single points. A barrier for hopping is the highest saddle on the lowest route that was found from the adatom's lowest site to a copy of it, less that site's energy. On flat faces, mostly of metals, r²SCAN+rVV10's barriers have a median error of 26% against 87 measurements, which misses our mark of 20%. No strained, capped, alloyed or partly covered metal was among them."}, {"for": ["no strain"], "about": "Plane-wave PAW in the DFT code. Sites and paths were searched on a learned potential that was corrected to each member's first method, and were converged in every semilocal one, while any hybrid's values are single points. A barrier for hopping is the highest saddle on the lowest route that was found from the adatom's lowest site to a copy of it, less that site's energy. On flat faces, mostly of metals, r²SCAN+rVV10's barriers have a median error of 26% against 87 measurements, which misses our mark of 20%."}], "members": [{"member": "3% of biaxial compression", "note": "Its own record lists a doubt, and the adatom is only metastable on the surface. A rearranged structure has an adsorption energy of -4.07 eV in r²SCAN+rVV10.", "r²SCAN+rVV10": 0.18, "PBEsol": 0.08, "RPBE": 0.125}, {"member": "1.5% of biaxial compression", "r²SCAN+rVV10": 0.211, "PBEsol": 0.13, "RPBE": 0.154}, {"member": "no strain", "note": "Its own record lists a doubt, and the adatom is only metastable on the surface. A rearranged structure has an adsorption energy of -4.22 eV in r²SCAN+rVV10.", "r²SCAN+rVV10": 0.221, "PBEsol": 0.138, "RPBE": 0.17}, {"member": "1.5% of biaxial tension", "note": "Its own record lists a doubt, and the adatom is only metastable on the surface. A rearranged structure has an adsorption energy of -4.31 eV in r²SCAN+rVV10.", "r²SCAN+rVV10": 0.213, "PBEsol": 0.127, "RPBE": 0.174}, {"member": "3% of biaxial tension", "note": "Its own record lists a doubt, and the adatom is only metastable on the surface. A rearranged structure has an adsorption energy of -4.40 eV in r²SCAN+rVV10.", "r²SCAN+rVV10": 0.189, "PBEsol": 0.103, "RPBE": 0.149}], "agreement": {"margin": 0.02, "all methods": {"on_each_member's_sign": {"agree": 5, "disagree": 0}, "on_each_pair's_order": {"agree": 5, "disagree": 0, "too_close_to_tell": 5}}, "PBEsol against r²SCAN+rVV10": {"on_each_member's_sign": {"agree": 5, "disagree": 0}, "on_each_pair's_order": {"agree": 6, "disagree": 0, "too_close_to_tell": 4}, "mean_difference": -0.0872, "mean_absolute_difference_as_percent_of_the_mean_size": 43.0, "mean_absolute_difference_in_changes_between_members_as_percent_of_their_mean_size": 38.7}, "RPBE against r²SCAN+rVV10": {"on_each_member's_sign": {"agree": 5, "disagree": 0}, "on_each_pair's_order": {"agree": 5, "disagree": 0, "too_close_to_tell": 5}, "mean_difference": -0.0484, "mean_absolute_difference_as_percent_of_the_mean_size": 23.9, "mean_absolute_difference_in_changes_between_members_as_percent_of_their_mean_size": 48.1}}}, {"quantity": "barrier for hopping, in any other direction, in eV", "methods_and_checks": [{"for": ["3% of biaxial compression", "1.5% of biaxial compression", "1.5% of biaxial tension", "3% of biaxial tension"], "about": "Plane-wave PAW in the DFT code. Sites and paths were searched on a learned potential that was corrected to each member's first method, and were converged in every semilocal one, while any hybrid's values are single points. A barrier for hopping is the highest saddle on the lowest route that was found from the adatom's lowest site to a copy of it, less that site's energy. On flat faces, mostly of metals, r²SCAN+rVV10's barriers have a median error of 26% against 87 measurements, which misses our mark of 20%. No strained, capped, alloyed or partly covered metal was among them."}, {"for": ["no strain"], "about": "Plane-wave PAW in the DFT code. Sites and paths were searched on a learned potential that was corrected to each member's first method, and were converged in every semilocal one, while any hybrid's values are single points. A barrier for hopping is the highest saddle on the lowest route that was found from the adatom's lowest site to a copy of it, less that site's energy. On flat faces, mostly of metals, r²SCAN+rVV10's barriers have a median error of 26% against 87 measurements, which misses our mark of 20%."}], "members": [{"member": "3% of biaxial compression", "note": "Its own record lists a doubt, and the adatom is only metastable on the surface. A rearranged structure has an adsorption energy of -4.07 eV in r²SCAN+rVV10.", "r²SCAN+rVV10": 1.423, "PBEsol": 1.743, "RPBE": 1.44}, {"member": "1.5% of biaxial compression", "r²SCAN+rVV10": 1.456, "PBEsol": 1.734, "RPBE": 1.458}, {"member": "no strain", "note": "Its own record lists a doubt, and the adatom is only metastable on the surface. A rearranged structure has an adsorption energy of -4.22 eV in r²SCAN+rVV10.", "r²SCAN+rVV10": 1.499, "PBEsol": 1.715, "RPBE": 1.468}, {"member": "1.5% of biaxial tension", "note": "Its own record lists a doubt, and the adatom is only metastable on the surface. A rearranged structure has an adsorption energy of -4.31 eV in r²SCAN+rVV10.", "r²SCAN+rVV10": 1.492, "PBEsol": 1.627, "RPBE": 1.429}, {"member": "3% of biaxial tension", "note": "Its own record lists a doubt, and the adatom is only metastable on the surface. A rearranged structure has an adsorption energy of -4.40 eV in r²SCAN+rVV10.", "r²SCAN+rVV10": 1.424, "PBEsol": 1.476, "RPBE": 1.325}], "agreement": {"margin": 0.02, "all methods": {"on_each_member's_sign": {"agree": 5, "disagree": 0}, "on_each_pair's_order": {"agree": 3, "disagree": 3, "too_close_to_tell": 4}}, "PBEsol against r²SCAN+rVV10": {"on_each_member's_sign": {"agree": 5, "disagree": 0}, "on_each_pair's_order": {"agree": 3, "disagree": 3, "too_close_to_tell": 4}, "mean_difference": 0.2, "mean_absolute_difference_as_percent_of_the_mean_size": 13.7, "mean_absolute_difference_in_changes_between_members_as_percent_of_their_mean_size": 308.6}, "RPBE against r²SCAN+rVV10": {"on_each_member's_sign": {"agree": 5, "disagree": 0}, "on_each_pair's_order": {"agree": 4, "disagree": 1, "too_close_to_tell": 5}, "mean_difference": -0.0348, "mean_absolute_difference_as_percent_of_the_mean_size": 2.9, "mean_absolute_difference_in_changes_between_members_as_percent_of_their_mean_size": 135.0}}}, {"quantity": "barrier for exchange with a surface atom, in eV", "methods_and_checks": [{"for": ["3% of biaxial compression", "1.5% of biaxial compression", "1.5% of biaxial tension", "3% of biaxial tension"], "about": "Plane-wave PAW in the DFT code. Sites and paths were searched on a learned potential that was corrected to each member's first method, and were converged in every semilocal one, while any hybrid's values are single points. In an exchange the adatom takes a surface atom's place, and that atom becomes the adatom. On flat faces, mostly of metals, r²SCAN+rVV10's barriers have a median error of 26% against 87 measurements, which misses our mark of 20%. No strained, capped, alloyed or partly covered metal was among them."}, {"for": ["no strain"], "about": "Plane-wave PAW in the DFT code. Sites and paths were searched on a learned potential that was corrected to each member's first method, and were converged in every semilocal one, while any hybrid's values are single points. In an exchange the adatom takes a surface atom's place, and that atom becomes the adatom. On flat faces, mostly of metals, r²SCAN+rVV10's barriers have a median error of 26% against 87 measurements, which misses our mark of 20%."}], "members": [{"member": "3% of biaxial compression", "note": "Its own record lists a doubt, and the adatom is only metastable on the surface. A rearranged structure has an adsorption energy of -4.07 eV in r²SCAN+rVV10.", "r²SCAN+rVV10": 0.19, "PBEsol": 0.08, "RPBE": 0.086}, {"member": "1.5% of biaxial compression", "r²SCAN+rVV10": 0.249, "PBEsol": 0.134, "RPBE": 0.147}, {"member": "no strain", "note": "Its own record lists a doubt, and the adatom is only metastable on the surface. A rearranged structure has an adsorption energy of -4.22 eV in r²SCAN+rVV10.", "r²SCAN+rVV10": 0.294, "PBEsol": 0.17, "RPBE": 0.183}, {"member": "1.5% of biaxial tension", "note": "Its own record lists a doubt, and the adatom is only metastable on the surface. A rearranged structure has an adsorption energy of -4.31 eV in r²SCAN+rVV10.", "r²SCAN+rVV10": 0.315, "PBEsol": 0.171, "RPBE": 0.19}, {"member": "3% of biaxial tension", "note": "Its own record lists a doubt, and the adatom is only metastable on the surface. A rearranged structure has an adsorption energy of -4.40 eV in r²SCAN+rVV10.", "r²SCAN+rVV10": 0.309, "PBEsol": 0.149, "RPBE": 0.169}], "agreement": {"margin": 0.02, "all methods": {"on_each_member's_sign": {"agree": 5, "disagree": 0}, "on_each_pair's_order": {"agree": 6, "disagree": 0, "too_close_to_tell": 4}}, "PBEsol against r²SCAN+rVV10": {"on_each_member's_sign": {"agree": 5, "disagree": 0}, "on_each_pair's_order": {"agree": 6, "disagree": 0, "too_close_to_tell": 4}, "mean_difference": -0.131, "mean_absolute_difference_as_percent_of_the_mean_size": 48.1, "mean_absolute_difference_in_changes_between_members_as_percent_of_their_mean_size": 41.6}, "RPBE against r²SCAN+rVV10": {"on_each_member's_sign": {"agree": 5, "disagree": 0}, "on_each_pair's_order": {"agree": 7, "disagree": 0, "too_close_to_tell": 3}, "mean_difference": -0.116, "mean_absolute_difference_as_percent_of_the_mean_size": 42.9, "mean_absolute_difference_in_changes_between_members_as_percent_of_their_mean_size": 31.3}}}, {"quantity": "adsorption energy, in eV", "methods_and_checks": ["Plane-wave PAW in the DFT code. Sites and paths were searched on a learned potential that was corrected to each member's first method, and were converged in every semilocal one, while any hybrid's values are single points. An adsorption energy is from the clean slab and the free atom, and is negative where the atom binds. Against 26 measured adsorption energies of metal atoms, nearly all on metals, r²SCAN+rVV10's median error is 26% (0.53 eV; always guessing the measured median gives 15%), and it binds too strongly in 21. That misses our mark of 10%."], "members": [{"member": "3% of biaxial compression", "note": "Its own record lists a doubt, and the adatom is only metastable on the surface. A rearranged structure has an adsorption energy of -4.07 eV in r²SCAN+rVV10.", "r²SCAN+rVV10": -3.922, "PBEsol": -4.673, "RPBE": -3.592}, {"member": "1.5% of biaxial compression", "r²SCAN+rVV10": -3.909, "PBEsol": -4.612, "RPBE": -3.566}, {"member": "no strain", "note": "Its own record lists a doubt, and the adatom is only metastable on the surface. A rearranged structure has an adsorption energy of -4.22 eV in r²SCAN+rVV10.", "r²SCAN+rVV10": -3.981, "PBEsol": -4.639, "RPBE": -3.586}, {"member": "1.5% of biaxial tension", "note": "Its own record lists a doubt, and the adatom is only metastable on the surface. A rearranged structure has an adsorption energy of -4.31 eV in r²SCAN+rVV10.", "r²SCAN+rVV10": -4.036, "PBEsol": -4.674, "RPBE": -3.628}, {"member": "3% of biaxial tension", "note": "Its own record lists a doubt, and the adatom is only metastable on the surface. A rearranged structure has an adsorption energy of -4.40 eV in r²SCAN+rVV10.", "r²SCAN+rVV10": -4.079, "PBEsol": -4.71, "RPBE": -3.678}], "agreement": {"margin": 0.02, "all methods": {"on_each_member's_sign": {"agree": 5, "disagree": 0}, "on_each_pair's_order": {"agree": 6, "disagree": 1, "too_close_to_tell": 3}}, "PBEsol against r²SCAN+rVV10": {"on_each_member's_sign": {"agree": 5, "disagree": 0}, "on_each_pair's_order": {"agree": 7, "disagree": 1, "too_close_to_tell": 2}, "mean_difference": -0.676, "mean_absolute_difference_as_percent_of_the_mean_size": 17.0, "mean_absolute_difference_in_changes_between_members_as_percent_of_their_mean_size": 67.2}, "RPBE against r²SCAN+rVV10": {"on_each_member's_sign": {"agree": 5, "disagree": 0}, "on_each_pair's_order": {"agree": 7, "disagree": 0, "too_close_to_tell": 3}, "mean_difference": 0.375, "mean_absolute_difference_as_percent_of_the_mean_size": 9.4, "mean_absolute_difference_in_changes_between_members_as_percent_of_their_mean_size": 47.1}}}]}